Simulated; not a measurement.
{"formula": "V3Sb2S6", "space_group": "P6_3/mcm", "property": "Mössbauer parameters", "of": {"nucleus": "121Sb"}, "method": {"name": "r²SCAN", "program": "dft", "known_error": "In our tests its isomer shifts missed 16 measured ones by 0.5 mm/s on average, and its quadrupole couplings missed 83 measured ones of various elements, three of them Sb's, by 10% in the median."}, "notes": ["The parameters are for atoms at rest. Velocities are for the γ ray of 37.13 keV. The coupling is eQVzz, for the ground level's tabulated quadrupole moment Q of −543 mb (Stone, IAEA, INDC(NDS)-0833, 2021).", "The hyperfine field rests on the calculated magnetic order, leaves out its orbital and dipolar parts, and isn't given as a value. At Sb in Pd₂MnSb it was 15% too large (Phys. Rev. C 13, OSTI 7362589).", "The isomer shift is against InSb, from the density at the nucleus by a straight line that is fitted to the measured shifts of 16 sites. In our tests that line put InSb itself at +0.47 mm/s, and not at zero. How well it ranks similar crystals hasn't been tested.", "Spin–orbit coupling is left out, which can move the gradients at and beside Sb. In our tests it moved some heavy elements' by next to nothing, and Bi's in Bi₂Se₃ by over half.", "The gradients are those of the magnetic state, whose order, uneven filling of the orbitals or slight distortion can give a site a gradient or an asymmetry that the structure's symmetry forbids.", "The remaining notes are on the crystal's structure and ground state.", "Without a U, r²SCAN can turn an insulating sulfide or selenide with moments into a metal, as r²SCAN did GaV₄S₈ in our tests, though most such metals had no gap in HSE06 either."], "caution": "The crystal's structure or ground state is in some doubt; see the notes after the results.", "structure": {"cell": {"a": 5.562, "c": 16.601}, "sites": [["Sb", "4d", "1/3", "2/3", 0], ["V", "6g", 0.3216, 0, 0.25], ["S", "4e", 0, 0, 0.1594], ["S", "8h", "1/3", "2/3", 0.1648]], "relaxed_in": "r²SCAN", "starting_structure": "a guess, made by putting other elements into a known structure and scaling its cell"}, "values": {"sites": {"Sb": {"isomer_shift_mm_per_s": -5.14, "quadrupole_coupling_mm_per_s": -12.5, "Vzz_1e21_V_per_m2": 28.5, "asymmetry": 0.02, "Vzz_axis": "along c (towards a neighbouring S)", "contact_hyperfine_field_T": null}}}, "ground_state": {"method": "r²SCAN", "program": "dft", "energy_above_hull_meV_per_atom": 72, "magnetic_order": "antiferromagnetic"}, "notes_on_the_results": {"notes": ["At Sb the calculation gives a contact hyperfine field of zero.", "By Löwdin's projections, Sb's valence shell holds 1.88 s and 2.81 p electrons, of which the p orbital along the axis of Vzz holds 0.73 electrons, and the two across it 1.04 each on average. These counts move charge from anions to cations, so they compare only between sites with like neighbours, and to about 0.03 electron. In our tests such counts followed large changes of a gradient, but not always those of about 10%. In a few test crystals an s electron was worth about −19 mm/s of shift, and a p electron +1.", "The remaining notes are on the crystal's structure and ground state.", "DFT often gives a metal weak moments that the real one lacks, so this one's may not be real.", "In its magnetic order, a distortion shifts atoms by up to 0.03 Å, which is averaged out in the structure that is given."]}, "run_times": {"this_property": ["r²SCAN single point with electric field gradients, 2 runs (44 atoms, spin-polarised): 2.9 min (60 k-points) and 5.3 min (112 k-points) on 16 vCPUs (AMD EPYC).", "r²SCAN single point (44 atoms, 150 k-points, spin-polarised): 6.8 min on 16 vCPUs (AMD EPYC).", "Together these used 4.0 vCPU-hours."]}}